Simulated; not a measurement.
{"title": "A matched pair for the selective deposition of Mo: Mo(CO)₆, with no inhibitor, on WC(0001) and on SiO₂", "precursor": "Mo(CO)₆ [hexacarbonylmolybdenum]", "co-reactant": "H₂ [hydrogen]", "series": ["Selective deposition: Mo(CO)₆ [hexacarbonylmolybdenum], with no inhibitor, on two surfaces. The first is each member in turn, and the second is amorphous SiO₂ with 4.1 OH per nm²", "Selective deposition: each precursor, with no inhibitor, on two surfaces. The first is bare WC(0001), ending in W, and the second is amorphous SiO₂ with 4.1 OH per nm²"], "method": "Plane-wave PAW DFT, on periodic slabs. Learned potentials quenched any glass and proposed the poses and paths, and r²SCAN+rVV10 refined the lowest, so it gives the structures, bond lengths and charges. The other functionals' energies are single points on those structures, with hybrids only where the slab has a gap. A lower pose or path may exist, and only a few sorts of first reaction were searched.", "known_errors": "Such calculations failed our test of whether they predict a measured selectivity. A kinetic rule, which we fixed beforehand, turned their energies into a call of growth on one surface, on the other, or with no selectivity. It was right for 22 of 50 published cases (44%), where always saying “no selectivity” is right for 25. Of the 25 selective cases it got 6 and had 3 backwards, and it called 9 of the other 25 selective. Where all the functionals agreed it was right for 19 of 38. On 24 further cases it got 11, as does that same guess. This tests the slabs, the energies and that rule together, and says nothing of any one energy's accuracy. The simpler comparisons of rates that are given here weren't tested themselves, and neither they nor the methods' agreement should be read as a forecast of whether or where a film grows. Each surface is one small, ideal patch, which is taken to stay as it is. A rate is that of the most reactive site that was found, however scarce, so a face with few such sites can seem as reactive as one with many. Steps, grain boundaries, dirt, later reactions, the precursor's decomposition in the gas and the growth of nuclei are left out, so a ratio of first steps' rates isn't a film's selectivity. This method's transition states missed our check against measurements: r²SCAN+rVV10 put 18 of 19, mostly of small molecules on silicon and metals, lower against the gas than experiments do, and was off by 0.38 eV on average (76% of their mean size, or 3.7 decades in a rate at 250 °C), and rev-vdW-DF2 by 0.30 eV (59%). A second check judged r²SCAN+rVV10's mean errors by pass marks that we fixed beforehand. Its measurements are mostly of small molecules, and its desorptions mostly of weakly bound ones, near 200 K. The 55 free-energy barriers to desorption from metals were 22% off, mostly too high, which passes, but is no better than guessing one value for all (rev-vdW-DF2 was 30% off, mostly too low, and misses). Without Au and Ag r²SCAN+rVV10's error is 32%, which would miss. The 31 on bare oxides and graphite were 18% off, which passes (rev-vdW-DF2 was 29% off, and misses). The 20 prefactors of desorption were 1.5 decades off, mostly too high, which only just passes, but is no better than guessing one value for all. The 16 free-energy barriers to a first reaction on metals were 26% off, mostly too low, which misses (rev-vdW-DF2 was 26% off, mostly too low, and misses). The 14 free-energy barriers to a layer's decomposition on metals were 51% off, mostly too high, which misses, and is no better than guessing one value for all (rev-vdW-DF2 was 50% off, and misses). The worst was four times too high, in a perfect layer that left its fragments no free site, and 3 more layers gave no value. The 10 chances that a precursor reacts at a collision were 4.2 decades off, too high in 8, which misses, and is no better than guessing one value for all (rev-vdW-DF2 was 4.0 decades off, too high in 8, and misses). About half of those references are our estimates from the dose that saturates a face, whereas the calculation is for its best site. The 12 chances that H₂ or CH₄ reacts at a collision with a metal were 1.6 decades off, too high in 12, which passes (rev-vdW-DF2 was 1.0 decades off, too high in 10, and passes). The 43 full layers' densities were 27% off, which misses. On metals the outcome was right for 42 of 43 molecules that react on heating, and 18 of 27 that leave whole, which misses. Another 5 of its slowest cases hadn't ended. No rate was checked for a precursor of Mo, Ru or Hf, on a native oxide, or for any precursor on a layer. The SiO₂ slab isn't in its lowest form. The values here count from the slab as it was prepared, unless they say otherwise.", "definitions": "Energies are electronic ones, in eV, with no zero-point term. A binding energy, a top and a reaction energy count from the surface and the molecule apart, and are negative where they lie lower. A reaction's top is its highest saddle, or what stands in for one, and its products may lie higher still. Its barrier is that top above the whole molecule's bound state, as it's given. No barrier was searched between that state and the gas or a path's start, so the desorption barrier is taken as the binding's size. A reaction's values are those of the site where its path was followed, and its product may lie lower at another. A table of the fastest reaction's rates takes each method's own fastest at each temperature. A star marks what is bound to the surface, and ·H a molecule or ligand that has taken up a hydrogen.", "rates": {"about": "Rates are by transition-state theory, from each named method's energies on r²SCAN+rVV10's structures, with a value for each temperature. The spread is the range of the methods' logarithms. rev-vdW-DF2 and optB88-vdW are close kin, so their agreement shows little. Gases are ideal, with their translation, rigid rotation, symmetry number and spin. Calculated vibrations are r²SCAN+rVV10's harmonic ones, of the whole molecule and of the surface's light atoms that it engages. A small imaginary one counts as real, and any under 50 cm⁻¹ is raised to that. Estimated vibrations come from a rule of ours, which turns a gas's rigid motions into soft vibrations and is fitted to calculated ones, so their prefactors are only typical ones. On 919 calculated states, most of them outside that fit, it misses the free energy's thermal part by 12% on average (about 13-fold in a rate at 280 °C), and by far more with bulky ligands, so it's shifted to match a like calculated state where there is one. Every site is taken to cover 0.2 nm², to match the calculated one, to ignore its neighbours and to trap each molecule that strikes it while it's empty. Desorption follows from that by detailed balance. “At once” marks a constant over kT/h, about 10¹³ s⁻¹, where this theory fails and no spread is given. A reaction's rate is how fast an unreacted site is converted for good, if that were its only reaction. A product can fall back until its by-product leaves, or until a further step uses it up, which is assumed to take a second. Only the time that a site spends unreacted is counted, so a rate can exceed that step's. A reaction with no barrier, whose product lies below the bound molecule, is taken straight from the gas, with no wait as that molecule, so its rate is an upper limit. An H atom that splits off an arriving molecule on a metal is assumed not to return. The rate includes the wait for a molecule, so it can't exceed the collisions, and methods that all reach that limit may still differ on the barrier. Tunnelling, other conformers and a weakly bound molecule's free gliding are left out, so the spread isn't the whole error. These are single steps on an ideal face, and not rates of growth.", "celsius": [150, 250, 350], "pressures_Pa": {"precursor": 10, "co-reactant": 100}}, "surfaces": {"WC(0001)": {"is": "bare WC(0001), ending in W", "work_function_eV": {"r²SCAN+rVV10": 5.17}}, "SiO₂": {"is": "amorphous SiO₂ with 4.1 OH per nm²", "note": "This is one patch of 1.5 nm² of one glass, whose sites differ from each other and from other patches'. It has strained small rings, and hollows about 5 Å deep.", "slab's_band_edges_from_the_vacuum_eV": {"r²SCAN+rVV10": {"highest_filled": -8.15, "lowest_empty": -1.93}, "HSE06-D3(BJ)": {"highest_filled": -9.09, "lowest_empty": -1.75}}}}, "precursor_on_the_clean_surfaces": {"WC(0001)": {"cell": "0.88 nm², 84 atoms before the gas, 3×3 k-points and 540 eV", "whole_molecule": {"held_by": "6 bonds between its C and the face's W and 6 bonds between its O and the face's W", "shortest_distances_Å": {"its C to the face's W": 1.97, "its O to the face's W": 2.13}, "its_most_stretched_bond": "C–O, by 17%", "bader_charge_of_the_bound_molecule_e": -3.41, "binding_energy_eV": {"r²SCAN+rVV10": -5.18, "rev-vdW-DF2": -4.65, "optB88-vdW": -4.43, "spread": "0.75 eV (14%)"}, "vibrations": "calculated", "desorption": {"log10_prefactor_per_second_at_250_C": 21.0, "log10_rate_constant_per_second": {"r²SCAN+rVV10": [-40.9, -29.0, -21.0], "rev-vdW-DF2": [-34.6, -24.0, -16.8], "optB88-vdW": [-31.9, -21.8, -14.9], "spread": [9.0, 7.2, 6.1]}}}, "fastest_reaction_by_r²SCAN+rVV10_at_250_C": {"equation": "Mo(CO)₆ → MoC₄O₄* + CO* + CO*", "doubts": ["Some of these results are doubtful; see the notes after them."], "sort": "a reaction in which its Mo–C bond parts", "bader_charge_of_the_gas's_atoms_at_its_end_e": -3.39, "reaction_energy_eV": {"r²SCAN+rVV10": -5.55, "rev-vdW-DF2": -5.09, "optB88-vdW": -4.87, "spread": "0.68 eV (12%)"}, "vibrations": "calculated", "notes_on_the_results": {"doubts": ["No barrier was found on the path to its product, so its rate is an upper limit.", "Its path starts from a shallow minimum 4.64 eV above the bound molecule in r²SCAN+rVV10, so a molecule that has settled needs at least that much.", "Bonds other than its own changed too, and the energies include that.", "Its reaction energy is that of a lower form of the product, to which no way was calculated."]}}, "log10_rate_of_the_fastest_reaction_per_site_per_second": {"r²SCAN+rVV10": [4.2, 4.2, 4.1], "rev-vdW-DF2": [4.2, 4.2, 4.1], "optB88-vdW": [4.2, 4.2, 4.1], "spread": [0.0, 0.0, 0.0]}, "other_reactions": [{"equation": "Mo(CO)₆ → Mo(CO)₅* + CO*", "no_result": "DFT followed it, but its top, its product or its rate was unsound, so its values are left out. As calculated it wasn't clearly faster than those that are given, though it might be."}]}, "SiO₂": {"cell": "1.45 nm², 101 atoms before the gas, 1×1 k-points and 540 eV", "whole_molecule": {"held_by": "2 hydrogen bonds between its O and the face's H", "shortest_distances_Å": {"its O to the face's H": 1.9}, "bader_charge_of_the_bound_molecule_e": 0.0, "binding_energy_eV": {"r²SCAN+rVV10": -0.76, "rev-vdW-DF2": -0.64, "optB88-vdW": -0.95, "HSE06-D3(BJ)": -0.89, "ωB97M-V": -0.78, "spread": "0.31 eV (41%)"}, "vibrations": "calculated", "desorption": {"log10_prefactor_per_second_at_250_C": 17.6, "log10_rate_constant_per_second": {"r²SCAN+rVV10": [9.9, 11.4, 12.3], "rev-vdW-DF2": [11.3, 12.5, "at once"], "optB88-vdW": [7.5, 9.5, 10.8], "HSE06-D3(BJ)": [8.3, 10.1, 11.3], "ωB97M-V": [9.6, 11.1, 12.2], "spread": [3.8, 3.0, null]}}}, "fastest_reaction_by_r²SCAN+rVV10_at_250_C": {"equation": "Mo(CO)₆ → Mo(CO)₅* + CO", "sort": "loss of its CO to the gas", "lengths_at_its_top_Å": {"Mo–C, parting": 3.02, "Mo–O, forming": 2.88}, "barrier_eV": {"r²SCAN+rVV10": 1.13, "rev-vdW-DF2": 1.16, "optB88-vdW": 1.09, "HSE06-D3(BJ)": 1.14, "ωB97M-V": 0.99, "spread": "0.17 eV (15%)"}, "top_eV": {"r²SCAN+rVV10": 0.37, "rev-vdW-DF2": 0.52, "optB88-vdW": 0.14, "HSE06-D3(BJ)": 0.25, "ωB97M-V": 0.22, "spread": "0.38 eV (103%)"}, "reaction_energy_with_the_by_product_in_the_gas_eV": {"r²SCAN+rVV10": 0.25, "rev-vdW-DF2": 0.41, "optB88-vdW": 0.06, "HSE06-D3(BJ)": 0.16, "ωB97M-V": 0.05, "spread": "0.36 eV (144%)"}, "desorption_barrier_of_the_by_product_eV": {"r²SCAN+rVV10": 0.11, "rev-vdW-DF2": 0.09, "optB88-vdW": 0.14, "HSE06-D3(BJ)": 0.12, "ωB97M-V": 0.11, "spread": "0.05 eV (45%)"}, "vibrations": "calculated", "log10_prefactor_per_second_at_250_C": 13.3}, "log10_rate_of_the_fastest_reaction_per_site_per_second": {"r²SCAN+rVV10": [-5.7, -4.7, -4.0], "rev-vdW-DF2": [-7.4, -6.1, -5.2], "optB88-vdW": [-2.9, -2.5, -2.1], "HSE06-D3(BJ)": [-4.2, -3.5, -3.0], "ωB97M-V": [-3.8, -3.2, -2.7], "spread": [4.5, 3.6, 3.1]}}}, "co_reactant_on_the_clean_surface": {"WC(0001)": {"cell": "0.88 nm², 84 atoms before the gas, 3×3 k-points and 510 eV", "whole_molecule": {"held_by": "2 bonds between its H and the face's W", "shortest_distances_Å": {"its H to the face's W": 1.9}, "its_most_stretched_bond": "H–H, by 14%", "bader_charge_of_the_bound_molecule_e": -0.13, "binding_energy_eV": {"r²SCAN+rVV10": -0.54, "rev-vdW-DF2": -0.45, "optB88-vdW": -0.41, "spread": "0.13 eV (24%)"}, "vibrations": "calculated", "desorption": {"log10_prefactor_per_second_at_250_C": 14.5, "log10_rate_constant_per_second": {"r²SCAN+rVV10": [9.1, 10.2, 10.9], "rev-vdW-DF2": [10.1, 11.0, 11.5], "optB88-vdW": [10.7, 11.4, 11.9], "spread": [1.6, 1.2, 1.0]}}}, "fastest_reaction_by_r²SCAN+rVV10_at_250_C": {"equation": "H₂ → H* + H*", "doubts": ["Some of these results are doubtful; see the notes after them."], "sort": "scission of its H–H bond", "lengths_at_its_top_Å": {"H–H, parting": 1.17}, "bader_charge_of_the_gas's_atoms_at_its_end_e": -1.15, "barrier_eV": {"r²SCAN+rVV10": 0.18, "rev-vdW-DF2": 0.19, "optB88-vdW": 0.21, "spread": "0.03 eV (17%)"}, "top_eV": {"r²SCAN+rVV10": -0.35, "rev-vdW-DF2": -0.26, "optB88-vdW": -0.2, "spread": "0.15 eV (43%)"}, "reaction_energy_eV": {"r²SCAN+rVV10": -2.3, "rev-vdW-DF2": -2.0, "optB88-vdW": -1.91, "spread": "0.39 eV (17%)"}, "vibrations": "calculated", "log10_prefactor_per_second_at_250_C": 12.6, "notes_on_the_results": {"doubts": ["Its reaction energy is that of a lower form of the product, to which no way was calculated."]}}, "log10_rate_of_the_fastest_reaction_per_site_per_second": {"r²SCAN+rVV10": [6.3, 6.2, 6.1], "rev-vdW-DF2": [6.2, 6.1, 5.9], "optB88-vdW": [6.1, 5.9, 5.6], "spread": [0.2, 0.3, 0.5]}}}, "co_reactant_on_what_the_precursor_leaves_at_250_C": {"SiO₂": {"the_fragment": "It's the product of Mo(CO)₆ → Mo(CO)₅* + CO. The fragment is taken as given. By r²SCAN+rVV10 at 250 °C and 10 Pa it forms at 10^-4.7 s⁻¹ for each site. An atom that is called the face's may be the fragment's.", "cell": "1.45 nm², 112 atoms before the gas, 1×1 k-points and 540 eV", "doubts": ["Some of these results are doubtful; see the notes after them."], "whole_molecule": {"held_by": "no bond or hydrogen bond, going by distances", "shortest_distances_Å": {"its H to the face's Si": 3.43}, "bader_charge_of_the_bound_molecule_e": 0.0, "binding_energy_eV": {"r²SCAN+rVV10": -0.07, "rev-vdW-DF2": -0.12, "optB88-vdW": -0.1, "HSE06-D3(BJ)": -0.1, "ωB97M-V": -0.05, "spread": "0.07 eV"}, "vibrations": "calculated", "desorption": {"log10_prefactor_per_second_at_250_C": 11.3, "log10_rate_constant_per_second": {"r²SCAN+rVV10": [11.5, 11.5, 11.5], "rev-vdW-DF2": [10.9, 11.0, 11.0], "optB88-vdW": [11.2, 11.2, 11.2], "HSE06-D3(BJ)": [11.1, 11.2, 11.2], "ωB97M-V": [11.7, 11.7, 11.6], "spread": [0.8, 0.7, 0.6]}}}, "fastest_reaction_by_r²SCAN+rVV10_at_250_C": {"equation": "Mo(CO)₅* + H₂ → Mo(CO)₅(H₂), which leaves the face", "sort": "displacement of the whole fragment from the face", "lengths_at_its_top_Å": {"Mo–O, parting": 3.05, "Mo–H, forming": 2.65}, "barrier_eV": {"r²SCAN+rVV10": 0.42, "rev-vdW-DF2": 0.44, "optB88-vdW": 0.45, "HSE06-D3(BJ)": 0.39, "ωB97M-V": 0.41, "spread": "0.06 eV (14%)"}, "top_eV": {"r²SCAN+rVV10": 0.35, "rev-vdW-DF2": 0.31, "optB88-vdW": 0.36, "HSE06-D3(BJ)": 0.29, "ωB97M-V": 0.36, "spread": "0.07 eV (20%)"}, "reaction_energy_with_the_by_product_in_the_gas_eV": {"r²SCAN+rVV10": 0.83, "rev-vdW-DF2": 0.69, "optB88-vdW": 1.06, "HSE06-D3(BJ)": 0.88, "ωB97M-V": 0.79, "spread": "0.37 eV (45%)"}, "desorption_barrier_of_the_by_product_eV": {"r²SCAN+rVV10": 0.82, "rev-vdW-DF2": 0.72, "optB88-vdW": 0.97, "HSE06-D3(BJ)": 0.97, "ωB97M-V": 0.81, "spread": "0.25 eV (30%)"}, "vibrations": "calculated", "log10_prefactor_per_second_at_250_C": 10.7}, "log10_rate_of_the_fastest_reaction_per_site_per_second": {"r²SCAN+rVV10": [0.0, 1.2, 1.9], "rev-vdW-DF2": [0.7, 1.6, 2.2], "optB88-vdW": [-2.5, -0.1, 1.4], "HSE06-D3(BJ)": [-0.3, 1.5, 2.3], "ωB97M-V": [0.1, 1.2, 1.9], "spread": [3.2, 1.7, 0.9]}, "other_reactions": [{"equation": "Mo(CO)₅* + H₂ → Mo(CO)₄(H₂)* + CO", "doubts": ["Some of these results are doubtful; see the notes after them."], "r²SCAN+rVV10": {"top_eV": 1.08, "reaction_energy_with_the_by_product_in_the_gas_eV": 0.98}, "notes_on_the_results": {"doubts": ["Its saddle is DFT's version of a proposed path's top, and wasn't joined to the reactants and the product, so a higher one may lie on the way."]}}], "notes_on_the_results": {"doubts": ["D3's coefficients for Mo switch near these structures, by a step of about 0.08 eV for each such atom, so HSE06-D3(BJ)'s values are less sure."]}}}, "comparison": {"about": "These are calculated steps on ideal slabs, and no forecast of whether or where a film grows, even where the methods agree. A rule that we built on such steps called 22 of 50 published cases of selective deposition rightly (44%), where always saying “no selectivity” gets 25. What follows comes from the same states as the rates above. The precursor's uptake is how often an empty site gains it for at least a second. Where the bound molecule stays that long, every collision is assumed to count, less any that a calculated saddle before that state turns back. Otherwise it's the collisions times the chance of its likeliest reaction that leaves its central atom there. It has a range where a product can fall back or carry that atom off, or where the whole molecule, if it ignored its neighbours, would fill most sites but leaves within a second, as the further step that uses that state up takes a second or no time. Where r²SCAN+rVV10 has a by-product leave within that second, its calculated exit is the further step, and gives no range.", "log10_of_the_precursor's_uptake_on_WC(0001)_over_that_on_SiO₂": {"r²SCAN+rVV10": [9.9, 8.8, 8.1], "rev-vdW-DF2": [11.6, 10.3, 9.3], "optB88-vdW": [7.1, 6.6, 6.2], "spread": [4.5, 3.7, 3.1]}, "at_250_C": "By r²SCAN+rVV10, on WC(0001) the precursor binds by 5.2 eV and stays, and is assumed to be taken up at every collision, which is an upper limit, as any barrier on its way in is left out. On SiO₂ the precursor is taken up by reacting (Mo(CO)₆ → Mo(CO)₅* + CO), at about 10^-5 s⁻¹. Its calculated uptake is at least tenfold faster on WC(0001) by all 3 methods."}, "run_times": {"about": "Measured hours of all the calculations that this pair draws on, most of which other records share. A card is a GPU.", "programs": ["dft", "dft", "PET-MAD-S 1.6.0", "simple-dftd3 1.7"], "r²SCAN+rVV10": {"core_hours": 551.7}, "rev-vdW-DF2": {"core_hours": 47.85}, "optB88-vdW": {"core_hours": 47.48}, "HSE06-D3(BJ)": {"core_hours": 7.72, "card_hours": 0.04}, "ωB97M-V": {"core_hours": 40.62, "card_hours": 0.08}, "searches, and other runs": {"core_hours": 148.4, "card_hours": 0.1}}}